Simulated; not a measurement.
{"material": "Im-3m Cr(100) on P-6m2 NbN(10-10)", "family": "joints between two conductors", "design": {"substrate": "NbN P-6m2", "film": "Cr", "fit": 1}, "method": "One abrupt interface between two stoichiometric slabs in vacuum, at 0 K, with the film strained to the substrate. Indices are on the axes of each space group's standard setting. Each crystal was relaxed beforehand in r²SCAN+rVV10 in VASP. The learned potential PET-MAD ranked its faces and endings, and with D3 chose the arrangement, and but for magnetic metals and some other magnets set the film's thinning and inner displacements and each slab's far face, which DFT holds as they are. r²SCAN+rVV10 in our DFT code (PAW, 480 eV, dipole correction) relaxed up to 6 Å on each side of the interface, and the same atoms of each slab alone, for up to three pairs of endings. The values are those of the pair with the highest work of separation less the cost of its two cuts, which is the potential's less what the bare slabs gain in DFT.", "check_against_measurements": {"summary": "The works were compared with published values for 30 pairs. The 6 pairs of solid elements, whose values rest on estimated surface energies, were 0.27 J/m² off (root mean square), but the 24 of a metal on a carbide, nitride or boride, mostly measured as liquid drops and then raised by 28% (the median by which the solid metals' calculated surface energies exceed their liquids' measured surface tensions), were 1.3 J/m² too high on average, and their differences hardly beat predicting none (1.15 against 1.26 J/m²). The work functions of 41 faces, nearly all of elements, were 0.31 eV off, and 0.11 eV too low on average. Works between other compounds, and the distance, are unchecked. About a fifth of the library was added after this comparison: most of its magnets, ordered alloys and semimetals, every crystal of over 24 atoms, and those with Pr, Nd or a noble gas.", "properties": {"work of separation": {"bar": "missed, with an error in a change of 1.18 J/m², against a bar of 0.45 and 1.44 for predicting no change", "least_change_taken_as_resolved": "1.45 J/m²"}, "contact potential": {"bar": "missed, with an error in a change of 0.41 eV, against a bar of 0.30 and 0.82 for predicting no change", "least_change_taken_as_resolved": "0.45 eV"}}}, "warnings": ["r²SCAN makes chromium's moments several times too large, and its real order is a spin-density wave, so these values needn't be real chromium's.", "Chromium's calculated lattice constant is 2.3% over the measured one, so the strains aren't real chromium's.", "Nothing tests how far the two crystals would react in time, or whether this interface could be grown. Other faces, endings or oxygen contents can give very different values."], "substrate": {"formula": "NbN", "space_group": "P-6m2", "lattice_lengths_A": [2.948, 2.948, 2.873], "face": "(10-10)", "cells_in_the_ending": 1, "outer_planes_before_relaxing": "N, Nb at 0.9 Å, N at 2.6 Å", "on_the_relaxed_bare_face": "each element's outermost atom lies at a depth of 0.0 Å for N and 0.6 Å for Nb", "bare_work_function_eV": 5.64}, "film": {"formula": "Cr", "space_group": "Im-3m", "lattice_lengths_A": [2.951, 2.951, 2.951], "face": "(100)", "cells_in_the_ending": 1, "outer_planes_before_relaxing": "Cr, Cr at 1.5 Å, Cr at 3.0 Å", "space_group_note": "The group is that without the spins. The cell was relaxed in a magnetic order of lower symmetry.", "note": "The lattice lengths are the unstrained crystal's, and the bare levels the strained film's.", "bare_work_function_eV": 3.81}, "fit": "1 cell of Cr(100) on 1 of NbN(10-10), with [001] along [0001], in 8.5 Å² and 18 atoms; the film is strained by −0.1% and −2.6% in the plane and +1.5% along its normal", "values": {"work_of_separation_J_per_m2": 3.25, "shortest_distance_across_A": 2.06, "contact_potential_eV": -1.83}, "standard_errors": {}, "definitions": {"work_of_separation_J_per_m2": "The energy to part the interface into two relaxed slabs, with the film still strained.", "shortest_distance_across_A": "The shortest distance between an atom of the substrate and one of the film.", "contact_potential_eV": "The film's work function less the substrate's, on the bare faces that join."}, "search": ["the learned potential PET-MAD, with D3's dispersion, relaxed 32 placings, and has a work of separation of 5.21 J/m² for this one", "NbN ends, before relaxing and in one cell of its face, in N, Nb at 0.9 Å, N at 2.6 Å", "Cr ends, before relaxing and in one cell of its face, in Cr, Cr at 1.5 Å, Cr at 3.0 Å", "the potential has no spin, and was given V in place of Cr", "in the search, magnetic Cr kept its bulk's structure throughout"], "other_endings": [], "bonding": "shortest distance across 2.06 Å (Cr–N, the film's atom first); contacts within 1.17 times their covalent radii and 0.7 Å of both atoms' shortest: Cr–N 23.6 per nm² at 2.06 Å", "magnetism": ["bulk Cr is antiferromagnetic, with 2.7 µB on Cr, which came lowest from 3 collinear starts in VASP's r²SCAN before it was relaxed, by 293 meV for each magnetic atom; longer and non-collinear orders weren't tried, and the real crystal's may differ", "in our DFT code's spheres, which differ from VASP's, its magnetic atoms nearest the interface have 1.8 µB on Cr, against 3.2 µB on Cr at the bare face; inside the slab they have 2.4 µB on Cr", "Cr's cells are counted as magnetic ones, and its slab's moments needn't cancel", "with spins started as in the bulk, the joined cell has −1.9 µB, and its parts 0.0"], "moments_of_the_structures_atoms_bohr_magnetons": [-0.0, 0.0, -0.0, 0.0, -0.01, 0.0, 0.0, -0.0, -0.08, -0.05, -3.25, 2.62, -2.45, 2.44, -2.43, 2.35, -2.56, 1.76], "structure": {"cell_A": [[2.873, 0.0, 0.0], [0.0, 2.948, 0.0], [0.0, 0.0, 38.4]], "symbols": "Nb N Nb N Nb N Nb N Nb N Cr Cr Cr Cr Cr Cr Cr Cr", "substrate_atoms": 10, "positions_from_the_learned_potential_A": [[2.87, 2.95, 7.66], [1.43, 1.47, 8.51], [2.87, 1.47, 10.19], [1.43, 2.95, 11.05], [0.0, 2.95, 12.75], [1.44, 1.47, 13.61], [0.0, 1.47, 15.31], [1.43, 0.0, 16.15], [2.87, 0.0, 17.87], [1.43, 1.48, 18.7], [1.44, 0.0, 30.74], [0.0, 1.48, 29.24], [1.44, 0.0, 27.74], [0.0, 1.48, 26.24], [1.44, 0.0, 24.75], [0.0, 1.48, 23.25], [1.44, 0.0, 21.75], [0.0, 1.48, 20.25]], "relaxed_positions_A": [[2.87, 2.95, 7.66], [1.43, 1.47, 8.51], [2.87, 1.47, 10.19], [1.43, 2.95, 11.05], [0.0, 2.95, 12.75], [1.44, 1.47, 13.61], [0.0, 1.47, 15.31], [1.44, 0.0, 16.16], [2.87, 0.0, 17.86], [1.44, 1.48, 18.72], [1.44, 0.0, 30.71], [0.0, 1.48, 29.21], [1.44, 0.0, 27.71], [0.0, 1.48, 26.21], [1.44, 0.0, 24.74], [0.0, 1.48, 23.24], [1.44, 0.0, 21.79], [0.0, 1.48, 20.2]], "largest_force_eV_per_A": 0.06}, "run_times": ["structure search with the learned potential PET-MAD and D3 (18 atoms): 69 s on 16 vCPUs (AMD EPYC).", "r²SCAN+rVV10 relaxation of a slab in our DFT code, 3 runs (8 to 18 atoms): 14 to 82 s each on 16 vCPUs (AMD EPYC, Intel Xeon).", "r²SCAN+rVV10 single point of a slab in our DFT code, 3 runs (8 to 18 atoms): 11 to 94 s each on 16 vCPUs (Intel Xeon)."]}